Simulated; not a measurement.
{"formula": "ScZr5Au6", "space_group": "Cm", "property": "plasma frequency and Fermi velocity", "method": {"name": "r²SCAN", "program": "The DFT code and BoltzTraP2 26.3.1", "known_error": "In our tests on 28 metals, its plasma frequencies missed the measured ones by 13% in the median and were mostly too high, most of all in the magnets Fe and FeSn, at 1.7 and 2.6 times the measured."}, "notes": ["BoltzTraP2 interpolated the bands from 1860 irreducible k-points. The sums over the Fermi surface are at 300 K, without spin–orbit coupling. The plasma frequency is Drude's, unscreened. All electrons are taken to have one mean free path λ, which isn't calculated. Correlations that make electrons heavier are left out.", "These are the figures of the magnetic order that is given, and can change much with that order.", "The remaining notes are on the crystal's structure and ground state.", "r²SCAN can give a metal moments that are too large, or that the real one lacks, and can choose the wrong order."], "structure": {"cell": {"a": 14.322, "b": 7.071, "c": 4.895, "beta": 106.97}, "sites": [["Sc", "2a", 0, 0, 0], ["Zr", "2a", 0.1826, 0, 0.5792], ["Zr", "2a", 0.3549, 0, 0.2965], ["Zr", "2a", 0.5042, 0, 0.9644], ["Zr", "2a", 0.6435, 0, 0.5806], ["Zr", "2a", 0.8096, 0, 0.28], ["Au", "4b", 0.1688, 0.2153, 0.057], ["Au", "4b", 0.3329, 0.2772, 0.801], ["Au", "4b", 0.495, 0.2946, 0.5069]], "relaxed_in": "r²SCAN", "starting_structure": "a calculated one from the Alexandria database"}, "values": {"plasma_frequency_eV": 2.45, "rms_fermi_velocity_1e5_m_per_s": 2.87, "resistivity_times_mean_free_path_1e-16_ohm_m2": 25.6, "lowest_plasma_frequency_eV": 1.82, "highest_plasma_frequency_eV": 3.35, "resistivity_times_mean_free_path_along_best_axis_1e-16_ohm_m2": 14.8, "resistivity_times_mean_free_path_along_worst_axis_1e-16_ohm_m2": 41.0, "spin_polarisation_of_current_percent": -6}, "ground_state": {"method": "r²SCAN", "program": "dft", "energy_above_hull_meV_per_atom": 41, "magnetic_order": "ferromagnetic"}, "notes_on_the_results": {"notes": ["The plasma frequency is 3.35 eV at 30° from [101], 1.86 at 23° from [10−1] and 1.82 along b, with a root mean square of 2.45.", "The resistivity times λ is 14.8 × 10⁻¹⁶ Ω m² at 31° from [101], 39.6 along b and 41.0 at 22° from [10−1], with a harmonic mean of 25.6.", "The mean plasma frequency is 1.68 eV for the majority spin and 1.78 eV for the minority spin, which add in squares. In these sums the two spins have 0.30 and 0.25 states per eV and atom, with root-mean-square velocities of 2.67 and 3.09 × 10⁵ m/s. With one relaxation time, the current's spin polarisation is 6%, in favour of the minority spin.", "The remaining notes are on the crystal's structure and ground state.", "The crystal's relaxation began in space group C2/m with 12 atoms in the primitive cell, and didn't keep that symmetry."]}, "run_times": {"this_property": ["r²SCAN single point with band energies, 11 runs (12 atoms, 480 k-points, spin-polarised): from 64 s (bands at 345 k-points) to 3.7 min (bands at 320 k-points) on 16 vCPUs, summing to 22 min.", "BoltzTraP2, band interpolation and Boltzmann transport, 4 runs (12 atoms): from 5 s (13 bands, 95 irreducible k-points) to 24 s (15 bands, 1,860 irreducible k-points) on 4 vCPUs (AMD EPYC), summing to 42 s.", "Together these used 5.8 vCPU-hours."]}}